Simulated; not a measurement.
{"formula": "La2MgRhO6", "space_group": "P2_1/c", "property": "orbital make-up of the electronic states", "method": {"name": "r²SCAN, with Löwdin's projections of the states", "program": "our DFT code", "known_error": "In our tests on 61 crystals, our DFT code and VASP agreed within 0.05 eV on a centre and 1 point on a share nine times in ten, but another choice of orbitals often changes a share by 10 to 60% of itself, and typically moves a centre by 0.1 eV, or by 0.3 for an early metal's d and 0.7 for a metal's p."}, "notes": ["Our DFT code projects the states on free atoms' orbitals, made orthogonal by Löwdin's method, and our own script averages over energy, so counts and shares are approximate.", "A shell's centre is the mean energy of the middle 80% of its filled states, over all its element's atoms, and its marks are the means around their 10% and 90% points. Its count includes its share of the bonds, so a formally empty shell has one too.", "What a shell has below the lowest energy that is counted, as in the 2s bands of N, O and F, is left out, so its count can be short.", "Energies are from the valence-band top, and states are counted down to −12 eV. A shell may have gaps between its marks, so its centre is a mean and needn't be a level. Weight in a distant band can pull a mark far out, and the centre too.", "The shares of the highest filled and the lowest empty state are means over any states that are degenerate with them. Those within 0.3 eV can differ, since a flatter band nearby can outweigh that state.", "The rest of the states lies in shells that aren't named, such as most elements' outer s, or in no orbital, as between the atoms. Most metals' empty p shells aren't projected on, so their neighbours' counts and shares take in part of that weight.", "The d shell of La is wide enough to take in part of the neighbours' states, so its weight in the filled states can be too high.", "The f shell of La is empty in the free atom, so its count is mixed in from other states, and its weight in the filled states depends much on the projection.", "The remaining notes are on the crystal's structure and ground state.", "r²SCAN can choose the wrong magnetic order, or give one to a crystal that really has none."], "caution": "The crystal's structure or ground state is in some doubt; see the notes after the results.", "structure": {"cell": {"a": 5.583, "b": 5.621, "c": 9.595, "beta": 125.2}, "sites": [["La", "4e", 0.2393, 0.0388, 0.7487], ["Mg", "2a", 0, 0, 0], ["Rh", "2d", 0.5, 0, 0.5], ["O", "4e", 0.1673, 0.2113, 0.4549], ["O", "4e", 0.2531, 0.7176, 0.459], ["O", "4e", 0.3319, 0.0162, 0.2538]], "relaxed_in": "r²SCAN", "starting_structure": "a measured one from the Crystallography Open Database"}, "values": {"filled_shells": {"La 5d": {"electrons_per_atom": 1.2, "centre_eV": -3.56, "lower_mark_eV": -5.5, "upper_mark_eV": -1.4}, "La 4f": {"electrons_per_atom": 0.2, "centre_eV": -2.6, "lower_mark_eV": -4.8, "upper_mark_eV": -0.9}, "Rh 4d": {"electrons_per_atom": 6.9, "centre_eV": -3.38, "lower_mark_eV": -5.8, "upper_mark_eV": -0.3}, "O 2p": {"electrons_per_atom": 4.9, "centre_eV": -3.13, "lower_mark_eV": -5.4, "upper_mark_eV": -1.3}}, "shares_within_0.3_eV_of_the_valence_band_top_percent": {"Rh 4d": 52, "O 2p": 41, "La 5d": 4, "La 4f": 1, "the rest": 2}, "shares_within_0.3_eV_of_the_conduction_band_bottom_percent": {"Rh 4d": 56, "O 2p": 38, "La 5d": 3, "La 4f": 1, "the rest": 2}, "shares_of_the_highest_filled_state_percent": {"Rh 4d": 53, "O 2p": 41, "La 5d": 4, "La 4f": 1, "the rest": 2}, "shares_of_the_lowest_empty_state_percent": {"Rh 4d": 60, "O 2p": 32, "La 5d": 5, "La 4f": 1, "the rest": 3}, "other_spins_edge_below_the_valence_band_top_eV": 0.18, "other_spins_edge_above_the_conduction_band_bottom_eV": 2.31, "top_and_bottom_have_opposite_spins": false}, "ground_state": {"method": "r²SCAN", "program": "our DFT code", "energy_above_hull_meV_per_atom": 0, "magnetic_order": "ferromagnetic", "kind_of_order_is_decided_in_this_method": false}, "notes_on_the_results": {"notes": ["The remaining notes are on the crystal's structure and ground state.", "The magnetic order is undecided, since the lowest states are too close to rank with confidence.", "The gap depends on the order: in r²SCAN and on the same k-points, another state, with opposed spins and no net moment, has a gap of 0.28 eV.", "Without a U, the gap in r²SCAN of a compound with moments on an open d shell can be several times too narrow.", "The ground state leaves out spin–orbit coupling, which is strong on Rh, and can change or remove the moments, and with them the order and any gap."]}, "run_times": {"this_property": ["Our DFT code, r²SCAN single point with density of states (20 atoms, 245 k-points, 700-point k-mesh for the density of states, spin-polarised): 98 s on 16 vCPUs (AMD EPYC)."]}}